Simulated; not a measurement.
{"formula": "Y2MoO6", "space_group": "C2/c", "property": "lattice thermal conductivity", "of": {"temperature_K": 600}, "method": {"name": "the phonons' Boltzmann equation with three-phonon, four-phonon and isotope scattering, and wave-like tunnelling between branches, on forces from r²SCAN", "program": "The DFT code, phono3py 4.13 and FourPhonon 1.3, with our own scripts for the force constants", "known_error": "In our test of r²SCAN near 300 K on 7 crystals with such strongly damped phonons, it was typically a factor of 1.4 from the measured value, and mostly too low."}, "notes": ["The conductivity is a mean over directions, for the perfect lattice as it is at 0 K, whether or not that survives to this temperature.", "The force constants were fitted to the forces in 70 randomly displaced supercells, with Born charges found by perturbation theory with r²SCAN.", "The strongest bonds set the cubic forces' share, which says little of a loosely held atom.", "The carriers' medians are weighted by the heat that each mode carries, and that of the free path needn't be the product of the other two. These medians follow whichever modes still carry the heat, so more scattering can raise them.", "Branches are counted from the lowest at each wavevector.", "The phonons' mesh has 126 wavevectors, and a listed mode's share of the heat is that of all its equivalent wavevectors together. The modes nearest Γ also stand for the longer waves that the mesh misses, so their shares, and those of the lowest frequencies, depend on the mesh.", "Tunnelling between branches is in the conductivity, and is left out of the shares of the heat and of the medians.", "The grains' walls are taken to scatter every phonon. The values by axis within one grain have the bulk crystal's tunnelling.", "An element's sites are numbered in the order in which the structure lists them.", "Wavevectors q are in the reciprocal axes of the conventional cell.", "The remaining notes are on the crystal's structure and ground state.", "The gap in r²SCAN is typically 20 to 30% too narrow, by our tests."], "caution": "Some of these results are doubtful; see the notes after them.", "structure": {"cell": {"a": 16.382, "b": 11.033, "c": 5.353, "beta": 108.42}, "sites": [["Y", "4e", 0, 0.1076, 0.25], ["Y", "4e", 0, 0.6359, 0.25], ["Y", "8f", 0.1679, 0.1162, 0.8788], ["Mo", "8f", 0.1544, 0.3594, 0.4398], ["O", "8f", 0.0722, 0.2356, 0.5835], ["O", "8f", 0.08, 0.4683, 0.4872], ["O", "8f", 0.0917, 0.0187, 0.0784], ["O", "8f", 0.1061, 0.2799, 0.1339], ["O", "8f", 0.2279, 0.2963, 0.7411], ["O", "8f", 0.2354, 0.448, 0.3642]], "relaxed_in": "r²SCAN", "starting_structure": "a measured one from the Crystallography Open Database"}, "values": {"conductivity_W_per_m_K": 1.9, "conductivity_by_axis_W_per_m_K": {"a": 1.9, "b": 1.7, "c": 2.2}, "principal_conductivities_W_per_m_K": [1.7, 1.9, 2.2], "isotopically_pure_conductivity_W_per_m_K": 1.9, "conductivity_in_100_nm_grains_W_per_m_K": 1.8, "conductivity_by_axis_within_one_100_nm_grain_W_per_m_K": {"a": 1.7, "b": 1.6, "c": 2.0}, "frequency_below_which_heat_is_carried_in_100_nm_grains_cm-1": {"50%": 70, "90%": 335}, "percent_of_heat_by_the_lowest_three_branches_in_100_nm_grains": 60, "lattice_thermal_diffusivity_mm2_per_s": 0.65, "isochoric_heat_capacity_MJ_per_m3_K": 3.0, "heat_carriers": {"median_free_path_nm": 7.6, "median_speed_km_per_s": 2.9, "median_lifetime_ps": 2.4, "percent_of_heat_capacity_that_carries_half_the_heat": 0.64}, "frequency_below_which_heat_is_carried_cm-1": {"50%": 62, "90%": 300}, "percent_of_heat_by_frequency_cm-1": {"0 to 100": 72, "100 to 200": 14, "200 to 300": 4, "300 to 400": 3, "400 to 500": 2, "500 to 600": 2, "over 600": 4}, "percent_of_heat_by_branch": {"1": 20, "2": 25, "3": 20, "4": 4, "5": 3, "6": 3, "7 to 108": 26}, "modes_that_carry_the_most_heat": [{"branch": 3, "at": "q = (0, 0, 1/7)", "equivalent_wavevectors": 2, "frequency_cm-1": 62, "speed_km_per_s": 6.2, "lifetime_ps": 5.0, "percent_of_heat": 4.5}, {"branch": 3, "at": "q = (0, 1/3, 0)", "equivalent_wavevectors": 2, "frequency_cm-1": 61, "speed_km_per_s": 5.7, "lifetime_ps": 4.1, "percent_of_heat": 3.9}, {"branch": 3, "at": "q = (1/3, 0, 0)", "equivalent_wavevectors": 2, "frequency_cm-1": 46, "speed_km_per_s": 6.3, "lifetime_ps": 5.3, "percent_of_heat": 3.7}, {"branch": 2, "at": "q = (1/3, 1/3, 0)", "equivalent_wavevectors": 4, "frequency_cm-1": 44, "speed_km_per_s": 3.4, "lifetime_ps": 6.5, "percent_of_heat": 3.2}, {"branch": 2, "at": "q = (0, 1/3, 1/7)", "equivalent_wavevectors": 4, "frequency_cm-1": 50, "speed_km_per_s": 3.3, "lifetime_ps": 5.5, "percent_of_heat": 2.5}, {"branch": 2, "at": "q = (0, 0, 1/7)", "equivalent_wavevectors": 2, "frequency_cm-1": 33, "speed_km_per_s": 3.5, "lifetime_ps": 7.7, "percent_of_heat": 2.1}, {"branch": 2, "at": "q = (1/3, 0, 0)", "equivalent_wavevectors": 2, "frequency_cm-1": 24, "speed_km_per_s": 3.3, "lifetime_ps": 11, "percent_of_heat": 2.0}, {"branch": 3, "at": "q = (0, 1/3, 1/7)", "equivalent_wavevectors": 4, "frequency_cm-1": 80, "speed_km_per_s": 4.8, "lifetime_ps": 2.0, "percent_of_heat": 2.0}], "heat_capacity_weighted_anharmonic_linewidth_percent_of_frequency": 5.0, "cubic_forces_at_classical_thermal_displacements_percent_of_harmonic": 20, "four_phonon_percent_of_heat_carrying_phonons_scattering": 10, "tunnelling_percent_of_conductivity": 42}, "ground_state": {"method": "r²SCAN", "program": "dft", "energy_above_hull_meV_per_atom": 0, "magnetic_order": "none"}, "notes_on_the_results": {"notes": ["The direction of the lowest principal value lies along b.", "The conductivity would be 7% higher without four-phonon scattering, and unchanged in the relaxation-time approximation.", "Our own correction for the longest sound waves, which phono3py's mesh samples poorly, gives 10% of the conductivity.", "Tunnelling isn't calculated again for the mean values without four-phonon scattering, with one isotope of each element and in grains, but is held at 0.82 W/(m K).", "By the fitted force constants, the lowest optical mode at Γ is 93 cm⁻¹, with 45% of its kinetic energy on Y (17% on Y3 and 16% on Y1), 32% on Mo and 23% on O; and the lowest mode of the waves that double the cell, at q = (1/2, 1/2, 0), is 51 cm⁻¹, moving the atoms mostly along c, with 36% of its kinetic energy on Mo, 33% on Y (18% on Y2 and 13% on Y3) and 31% on O.", "At 600 K its phonons are strongly damped. Heat then also shifts their frequencies, which is left out, and can change the value by a third or more.", "A separate calculation of its harmonic spectrum, by frozen waves, found no imaginary mode at its own wavevectors."]}, "run_times": {"this_property": ["Drawing of randomly displaced supercells: 5 s on 4 vCPUs (AMD EPYC).", "r²SCAN single point, 74 runs: from 9 s (108 atoms, 2 k-points) to 83 s (180 atoms, 6 k-points) on 16 vCPUs (AMD EPYC), summing to 35 min.", "r²SCAN DFPT permittivity and Born charges with their ground state (36 atoms, 36 k-points, further k-points of its own for the field's response): 46 s on 16 vCPUs (AMD EPYC).", "phono3py and FourPhonon, phonon Boltzmann transport with three-phonon scattering and randomly sampled four-phonon processes, after a fit of force constants to given forces (36 atoms, 126 three-phonon q-points): 21 min on 16 vCPUs (Intel Xeon).", "Together these used 15 vCPU-hours."]}}